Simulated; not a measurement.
{"formula": "RbH2PO4·H2O", "space_group": "P2_1/c", "property": "Seebeck coefficient against doping and temperature", "of": {"carriers": "holes"}, "method": {"name": "Boltzmann equation at a constant relaxation time, on r²SCAN's bands with spin–orbit coupling", "program": "The DFT code and BoltzTraP2 26.3.1", "known_error": "In our only tests with gaps over 1 eV in r²SCAN, on three oxides and TiCoSb, whose gaps reach 2.2 eV, it fell short of all 14 measured coefficients, typically by a third. Our checks add no k-points between the lines that a note describes, so a value can occasionally be off by several times what they show, above all where many bands cross near an edge, as in a supercell."}, "notes": ["Each mass is that of one parabolic band with as many holes and the same conductivity or Seebeck coefficient.", "The values without an axis are for grains of all orientations side by side. In so low a symmetry the axes are the conductivity's principal ones, which are found anew at each doping and temperature.", "While one sign of carrier conducts, the coefficient depends on how the relaxation time changes with energy, and not on its length. The second set of values has scattering in proportion to the density of states, which in doped crystals missed measurements by more, nearly always falling short, and sometimes had the wrong sign.", "Doping only moves the Fermi level in the static crystal's bands, which is crude at 10²¹ per cm³. Phonon drag and polarons are left out, and whether the crystal can be so doped or so heated isn't calculated.", "The remaining notes are on the crystal's structure and ground state.", "The gap in r²SCAN is typically 20 to 30% too narrow, by our tests."], "caution": "Some of these results are doubtful; see the notes after them.", "values": {"net_doping_per_cm3": [1e+18, 1e+19, 1e+20, 1e+21], "seebeck_coefficient_microvolt_per_K": {"300 K": [799, 600, 402, 204], "600 K": [856, 658, 460, 262], "900 K": [898, 699, 501, 304]}, "seebeck_coefficient_with_scattering_by_density_of_states_microvolt_per_K": {"300 K": [782, 584, 386, 194], "600 K": [868, 670, 472, 277], "900 K": [924, 726, 528, 332]}, "seebeck_coefficient_by_axis_microvolt_per_K": {"best conducting": {"300 K": [788, 589, 391, 192], "600 K": [849, 650, 452, 254], "900 K": [898, 700, 502, 306]}, "second": {"300 K": [814, 616, 417, 220], "600 K": [862, 663, 465, 266], "900 K": [883, 684, 486, 285]}, "third": {"300 K": [808, 610, 412, 215], "600 K": [866, 668, 470, 272], "900 K": [912, 714, 516, 319]}}, "conductivity_over_relaxation_time_1e18_per_ohm_m_s": {"300 K": [0.00063, 0.0063, 0.062, 0.56], "600 K": [0.00038, 0.0038, 0.038, 0.36], "900 K": [0.00032, 0.0032, 0.031, 0.31]}, "conductivity_over_relaxation_time_by_axis_1e18_per_ohm_m_s": {"best conducting": {"300 K": [0.001, 0.01, 0.1, 0.9], "600 K": [0.00058, 0.0058, 0.057, 0.54], "900 K": [0.00047, 0.0047, 0.046, 0.45]}, "second": {"300 K": [0.00047, 0.0047, 0.046, 0.43], "600 K": [0.00031, 0.0031, 0.031, 0.3], "900 K": [0.00025, 0.0025, 0.025, 0.24]}, "third": {"300 K": [0.0004, 0.004, 0.039, 0.36], "600 K": [0.00026, 0.0026, 0.026, 0.25], "900 K": [0.00023, 0.0023, 0.023, 0.22]}}, "fermi_level_below_the_valence_band_top_eV": {"300 K": [-0.2, -0.14, -0.08, -0.02], "600 K": [-0.44, -0.32, -0.2, -0.08], "900 K": [-0.69, -0.51, -0.33, -0.15]}, "conductivity_mass_in_electron_masses": {"300 K": [45, 45, 45, 50], "600 K": [74, 74, 74, 78], "900 K": [89, 89, 90, 92]}, "seebeck_mass_in_electron_masses": {"300 K": [11, 11, 11, 10], "600 K": [8.3, 8.3, 8.3, 8.0], "900 K": [7.6, 7.6, 7.6, 7.5]}, "highest_power_factor_over_relaxation_time_1e10_W_per_m_K2_s": {"300 K": 2.3, "600 K": 2.5, "900 K": 2.8}, "doping_at_that_power_factor_per_cm3": {"300 K": 1e+21, "600 K": 1e+21, "900 K": 1e+21}, "seebeck_coefficient_at_that_power_factor_microvolt_per_K": {"300 K": 204, "600 K": 262, "900 K": 304}, "gap_of_these_bands_eV": 6.03}, "structure": {"cell": {"a": 7.151, "b": 7.762, "c": 9.453, "beta": 104.15}, "sites": [["Rb", "4e", 0.1779, 0.2232, 0.0396], ["H", "4e", 0.0642, 0.5162, 0.2148], ["H", "4e", 0.1214, 0.5862, 0.7765], ["H", "4e", 0.3606, 0.6798, 0.4452], ["H", "4e", 0.4261, 0.5061, 0.8305], ["P", "4e", 0.3667, 0.7091, 0.1536], ["O", "4e", 0.0062, 0.5329, 0.7175], ["O", "4e", 0.2035, 0.5855, 0.1018], ["O", "4e", 0.3585, 0.6352, 0.5441], ["O", "4e", 0.3786, 0.7083, 0.8018], ["O", "4e", 0.432, 0.1219, 0.3449]], "relaxed_in": "r²SCAN", "starting_structure": "a calculated one from the Materials Project"}, "ground_state": {"method": "r²SCAN", "program": "dft", "energy_above_hull_meV_per_atom": 5, "magnetic_order": "none"}, "notes_on_the_results": {"notes": ["The holes are so heavy that they may hop rather than move in bands, which the calculation assumes.", "The bands have a gap of 6.03 eV, against a gap of 6.03 eV without spin–orbit coupling.", "Within 0.3 eV of their top, the valence bands have maxima at the zone-boundary point k = (0.5, 0, 0) (one valley), at the zone-boundary point k = (0.5, 0.5, −0.5) (one valley, 0.02 eV lower), at the zone-boundary point k = (0, 0.5, 0) (one valley, shared by 2 bands, 0.07 eV lower), at the zone-boundary point k = (0.5, 0, 0) (one valley, 0.18 eV lower) and further off at other points. Here k is in the reciprocal axes of the conventional cell. Valleys with a barrier of under 15 meV between them count as one. Where two bands cross, the interpolation can make the crossing look like a valley.", "The sums count the calculated bands' states within 1.2 eV of the band edges, with BoltzTraP2's limit on the Fermi function's argument (fd._FD_XMAX) set to 60. For the second set, our script finds the mean squared velocity at each energy in bins of 0.005 meV, on up to eight randomly shifted k-meshes.", "BoltzTraP2 interpolated the bands from 330 k-points that symmetry leaves distinct, and misses further points near the edges by about 1 meV. The crystal's lattice planes lie up to 9.2 Å apart, so each k-point near a band edge was put on a line of 12 across the zone, at right angles to those planes. As a check, the sums were repeated with lines of half as many, and with a Fourier series that is smoother from one line to the next, each time with other random shifts. That changes the given tables of Seebeck coefficients and conductivities by 2% or less, with a coefficient's size taken as at least 86 μV/K and at most 500.", "The highest power factor is sought among the dopings of 10¹⁷ to 10²¹ per cm³ that give the coefficient the carriers' own sign, and leave the Fermi level within 0.5 eV of the gap. At 300, 600 and 900 K it is still rising at one of those limits."]}, "run_times": {"this_property": ["r²SCAN+SOC single point with band energies, 3 runs (44 atoms, 24 k-points): from 41 s (bands at 26 k-points) to 94 s (bands at 77 k-points) on 16 vCPUs (Intel Xeon), summing to 3.2 min.", "r²SCAN+SOC single point with band energies, 2 runs (44 atoms, 24 k-points, bands at 114 k-points): 3.6 to 4.4 min each on 16 vCPUs (Intel Xeon).", "BoltzTraP2, band interpolation and Boltzmann transport, 3 runs (44 atoms, 18 bands): from 20 s (228 irreducible k-points) to 25 s (330 irreducible k-points) on 4 vCPUs (AMD EPYC), summing to 66 s.", "BoltzTraP2, band interpolation and search for valleys (44 atoms, 18 bands, 108 irreducible k-points): 2 s on 4 vCPUs (AMD EPYC).", "Together these used 3.1 vCPU-hours."]}}